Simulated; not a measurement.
{"series": "Ru(CH2CHCHCH2)(PhEt)* + O* → Ru(cyclo[C(CHCH3)CHCHCHCHCH])(CH2CHCHCH2)* + OH* (PhEt is ethylbenzene, C8H10), on the clean faces of conductors", "what_changes": "the face", "about": "These values are gathered from the members' own records, and the series may have further members that aren't given here. A pair of members is compared in the methods that have both. The methods disagree on it if two put it in opposite orders, each by more than any stated margin, and it's otherwise too close to tell if one is within that margin. Signs are counted likewise. A percentage is null where the mean size is within the margin. Agreement between methods doesn't show that they're right.", "quantities": [{"quantity": "the reaction's energy, in eV", "methods_and_checks": ["Plane-wave PAW DFT. rev-vdW-DF2 made the structures and vibrations, from starts that learned potentials proposed, and r²SCAN+rVV10, optB88-vdW and RPBE are single points on those structures. optB88-vdW is close kin to rev-vdW-DF2, so their agreement shows little, and RPBE has no dispersion, so it binds large fragments too weakly. A star marks what is adsorbed. Each fragment is alone in its cell on a clean face, where a film that grows is crowded and rough. Energies are electronic, with no zero-point energy unless they say so. Against 9 binding energies of H, O and small molecules on Ru, Rh and Ir, derived from measurements, the mean absolute error was 0.33 eV (29% of the mean size) in rev-vdW-DF2, 0.49 (43%) in r²SCAN+rVV10, 0.33 (29%) in optB88-vdW and 0.29 (25%) in RPBE. In rev-vdW-DF2, all of them were too strong. RPBE's error is mostly that of NH₃ and two alkanes, which it binds too weakly or not at all. In rev-vdW-DF2, 7 differences between them of over 0.2 eV (0.61 on average) were 25% off, and 100% had the right sign. So rev-vdW-DF2 missed our pass mark (0.2 eV and 25%, with differences under 50% off and 85% right in sign). Trends between faces are barely tested. No measured case had a halogen, a precursor or a large ligand, or was on Mo or a compound. In all 26 whole reactions that were checked against tabulated enthalpies (of metal halides, carbonyls and RuO₄), all four methods put the way from the gaseous precursor to the film too far uphill, by a mean 1.6 to 1.9 eV a molecule (47% to 57% of the mean size). Their spread doesn't show this error, and how it's shared among the steps is unknown."], "members": [{"member": "Ru(0001)", "note": "Ru(CH2CHCHCH2)(PhEt)* is 0.16 eV higher in rev-vdW-DF2 in the lowest pose found with no bond past the usual limit. Ru(cyclo[C(CHCH3)CHCHCHCHCH])(CH2CHCHCH2)* has a ring that lies on the slab, and holds its Ru by only one carbon, so it's well on the way to splitting.", "rev-vdW-DF2": -0.35, "r²SCAN+rVV10": -0.51, "optB88-vdW": -0.21, "RPBE": 0.35}, {"member": "Ru(10-11)", "note": "Ru(CH2CHCHCH2)(PhEt)* has a ring that lies on the slab, and holds its Ru by only one carbon, so it's well on the way to splitting. Ru(cyclo[C(CHCH3)CHCHCHCHCH])(CH2CHCHCH2)* is 0.19 eV higher in rev-vdW-DF2 in the lowest pose found with no bond past the usual limit.", "rev-vdW-DF2": -0.02, "r²SCAN+rVV10": -0.11, "optB88-vdW": -0.05, "RPBE": 0.2}], "agreement": {"margin": 0.05, "all methods but RPBE": {"on_each_member's_sign": {"agree": 1, "disagree": 0, "too_close_to_tell": 1}, "on_each_pair's_order": {"agree": 1, "disagree": 0}}, "all methods": {"on_each_member's_sign": {"agree": 0, "disagree": 2}, "on_each_pair's_order": {"agree": 0, "disagree": 1}}, "r²SCAN+rVV10 against rev-vdW-DF2": {"on_each_member's_sign": {"agree": 1, "disagree": 0, "too_close_to_tell": 1}, "on_each_pair's_order": {"agree": 1, "disagree": 0}, "mean_difference": -0.125, "mean_absolute_difference_as_percent_of_the_mean_size": 67.6, "mean_absolute_difference_in_changes_between_members_as_percent_of_their_mean_size": 21.2}, "optB88-vdW against rev-vdW-DF2": {"on_each_member's_sign": {"agree": 1, "disagree": 0, "too_close_to_tell": 1}, "on_each_pair's_order": {"agree": 1, "disagree": 0}, "mean_difference": 0.055, "mean_absolute_difference_as_percent_of_the_mean_size": 45.9, "mean_absolute_difference_in_changes_between_members_as_percent_of_their_mean_size": 51.5}, "RPBE against rev-vdW-DF2": {"on_each_member's_sign": {"agree": 0, "disagree": 1, "too_close_to_tell": 1}, "on_each_pair's_order": {"agree": 0, "disagree": 1}, "mean_difference": 0.46, "mean_absolute_difference_as_percent_of_the_mean_size": 248.6, "mean_absolute_difference_in_changes_between_members_as_percent_of_their_mean_size": 145.5}}}, {"quantity": "the barrier, as the rise from the reactants to the highest of them, the top and the products, in eV", "methods_and_checks": ["Plane-wave PAW DFT. rev-vdW-DF2 made the structures and vibrations, from starts that learned potentials proposed, and r²SCAN+rVV10, optB88-vdW and RPBE are single points on those structures. optB88-vdW is close kin to rev-vdW-DF2, so their agreement shows little, and RPBE has no dispersion, so it binds large fragments too weakly. A star marks what is adsorbed. Each fragment is alone in its cell on a clean face, where a film that grows is crowded and rough. Energies are electronic, with no zero-point energy unless they say so. Against 15 barriers of small molecules on Ru, Rh, Ir and NiAl, derived from measurements (three are those of functionals that match molecular beams, one of them RPBE), the mean absolute error was 0.41 eV (46% of the mean size) in rev-vdW-DF2, 0.50 (55%) in r²SCAN+rVV10, 0.35 (39%) in optB88-vdW and 0.16 (18%) in RPBE. On average rev-vdW-DF2 put the 7 from the gas 0.56 eV (77%) too low, the 5 splittings on the surface 0.29 eV (31%) too low and the 3 recombinations 0.28 eV (22%) too high. In rev-vdW-DF2, 29 differences between them of over 0.2 eV (0.87 on average) were 58% off, and 86% had the right sign. So rev-vdW-DF2 missed our pass mark (0.2 eV and 25%, with differences under 50% off and 85% right in sign). RPBE met it. Trends between faces are barely tested. No measured case had a halogen, a precursor or a large ligand, or was on Mo or a silicide. In all 26 whole reactions that were checked against tabulated enthalpies (of metal halides, carbonyls and RuO₄), all four methods put the way from the gaseous precursor to the film too far uphill, by a mean 1.6 to 1.9 eV a molecule (47% to 57% of the mean size). Their spread doesn't show this error, and how it's shared among the steps is unknown."], "members": [{"member": "Ru(0001)", "note": "Ru(CH2CHCHCH2)(PhEt)* is 0.16 eV higher in rev-vdW-DF2 in the lowest pose found with no bond past the usual limit. Ru(cyclo[C(CHCH3)CHCHCHCHCH])(CH2CHCHCH2)* has a ring that lies on the slab, and holds its Ru by only one carbon, so it's well on the way to splitting. ", "rev-vdW-DF2": 1.74, "r²SCAN+rVV10": 1.83, "optB88-vdW": 1.69, "RPBE": 1.74}, {"member": "Ru(10-11)", "note": "Ru(CH2CHCHCH2)(PhEt)* has a ring that lies on the slab, and holds its Ru by only one carbon, so it's well on the way to splitting. Ru(cyclo[C(CHCH3)CHCHCHCHCH])(CH2CHCHCH2)* is 0.19 eV higher in rev-vdW-DF2 in the lowest pose found with no bond past the usual limit. ", "rev-vdW-DF2": 1.56, "r²SCAN+rVV10": 1.6, "optB88-vdW": 1.55, "RPBE": 1.72}], "agreement": {"margin": 0.05, "all methods but RPBE": {"on_each_member's_sign": {"agree": 2, "disagree": 0}, "on_each_pair's_order": {"agree": 1, "disagree": 0}}, "all methods": {"on_each_member's_sign": {"agree": 2, "disagree": 0}, "on_each_pair's_order": {"agree": 0, "disagree": 0, "too_close_to_tell": 1}}, "r²SCAN+rVV10 against rev-vdW-DF2": {"on_each_member's_sign": {"agree": 2, "disagree": 0}, "on_each_pair's_order": {"agree": 1, "disagree": 0}, "mean_difference": 0.065, "mean_absolute_difference_as_percent_of_the_mean_size": 3.9, "mean_absolute_difference_in_changes_between_members_as_percent_of_their_mean_size": 27.8}, "optB88-vdW against rev-vdW-DF2": {"on_each_member's_sign": {"agree": 2, "disagree": 0}, "on_each_pair's_order": {"agree": 1, "disagree": 0}, "mean_difference": -0.03, "mean_absolute_difference_as_percent_of_the_mean_size": 1.8, "mean_absolute_difference_in_changes_between_members_as_percent_of_their_mean_size": 22.2}, "RPBE against rev-vdW-DF2": {"on_each_member's_sign": {"agree": 2, "disagree": 0}, "on_each_pair's_order": {"agree": 0, "disagree": 0, "too_close_to_tell": 1}, "mean_difference": 0.08, "mean_absolute_difference_as_percent_of_the_mean_size": 4.8, "mean_absolute_difference_in_changes_between_members_as_percent_of_their_mean_size": 88.9}}}]}